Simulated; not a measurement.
{"formula": "La3V2N6", "space_group": "I4/mmm", "property": "dilute substitutional solute", "of": {"solute": "Fe"}, "method": {"name": "r²SCAN supercell, relaxed in a fixed cell and corrected for its strain", "program": "dft", "known_error": "In pure non-magnetic metals, plain r²SCAN missed 22 measured heats of solution by 0.13 eV on average and up to 0.5, 32 changes of volume by 0.6 Å³ and up to 3.8, with transition metals' the worst, and 18 bindings with a vacancy by 0.07 eV and up to 0.2, and all three heats at saturation were 0.3 to 0.7 eV too high; no compound was checked."}, "notes": ["One atom of Fe took the place of one of V or N or La in a supercell of 99 atoms that repeats every 11.7 Å, and the atoms were relaxed in the fixed cell. Each of five unlike sites was calculated.", "An element's sites are numbered in the order in which the structure lists them."], "caution": "Some of these results are doubtful; see the notes after them.", "structure": {"cell": {"a": 3.898, "c": 20.021}, "sites": [["La", "2a", 0, 0, 0], ["La", "4e", 0, 0, 0.1774], ["V", "4e", 0, 0, 0.3964], ["N", "4e", 0, 0, 0.3071], ["N", "8g", 0, 0.5, 0.0872]], "relaxed_in": "r²SCAN", "starting_structure": "a measured one from the Crystallography Open Database"}, "values": {"replaces": "V", "heat_of_solution_from_its_element_eV": 0.42, "chemical_potential_of_the_replaced_atom_for_that_heat_from_its_element_eV": -2.29, "heat_of_solution_at_saturation_eV": 0.45, "change_of_volume_Å3_per_solute_atom": 1.7, "solute_moment_μB": 3.2}, "ground_state": {"method": "r²SCAN", "program": "dft", "energy_above_hull_meV_per_atom": 0, "magnetic_order": "none"}, "notes_on_the_results": {"notes": ["Those differ slightly, which adds to the error of any difference between the runs, and can by itself fail a check.", "Its heat of solution on V is 0.42 eV, counted from ferromagnetic bcc Fe (space group Im-3m). That is for the growth of the host that favours the solute most, with a chemical potential, counted from the element at 0 K, of −2.29 eV for V, in equilibrium with N₂ gas at 1000 K and 1 bar and solid LaN from our own calculations. The heat would be 2.78 eV on N2, 3.03 eV on La2, 3.39 eV on La1 and 4.28 eV on N1, in the growth that favours each. So those differences needn't be site preferences. The Fe prefers the site of V to that of La2 by 3.01 eV where the host is grown poorest in V, the site of V to that of N2 by 0.84 eV where it is poorest in N, and the site of V to that of La2 by 1.99 eV where it is poorest in La. At saturation the heat on V is 0.45 eV, with chemical potentials, counted from the elements at 0 K, of 0.00 eV for Fe and −2.27 eV for V, in equilibrium with elemental Fe, N₂ gas at 1000 K and 1 bar and solid La₂FeN₃ from Alexandria. That heat depends on how stable solid La₂FeN₃ really is, for which only a predicted structure was used. The higher the heat at saturation, the less dissolves. r²SCAN puts the magnetic metal Fe too low in energy beside many of its compounds, so a heat that is counted from it may be some tenths of an eV too high, above all where the solute loses its moment.", "With the Fe on V, relaxing moves the nearest atoms: 5 N by 0.09 Å outwards. The Fe ends 0.10 Å off the site, and as nearest neighbours has 5 N at 1.97 to 2.05 Å. By the cell's stress and the host's bulk modulus, each atom of Fe would swell the crystal by 1.7 Å³, or 13% of a mean atom's volume. The Fe has a moment of 3.19 μB. A real solute's may fluctuate or be screened, which this calculation can't show, and its size and heat depend on it. The cell has a net moment of 4.11 μB, along the solute's. The host's largest moments, up to 0.16 μB, are on 1 N at 1.8 Å from the solute's site.", "On N2 the Fe would change the volume by +18.7 Å³, has a moment of 1.81 μB, and has 2 N at 1.94 Å and 2 V at 2.36 Å. On La2 it would change the volume by −2.3 Å³, ends 1.08 Å off the site, has a moment of 2.84 μB, and has 3 N at 2.06 to 2.09 Å. On La1 it would change the volume by −3.6 Å³, ends 0.92 Å off the site, has a moment of 3.23 μB, and has 4 N at 2.11 Å. On N1 it would change the volume by +6.8 Å³, has next to no moment, and has 1 V at 1.98 Å.", "No site between the atoms was calculated. Each cell was relaxed again after the Fe had been pushed 0.3 Å off its place, so that no symmetry could hold it. That lowered the cell's energy by 0.44 eV for the lone Fe on N2, 0.43 eV for the lone Fe on La2 and 0.64 eV for the lone Fe on La1, and the results above are for those forms. A lower form may still have been missed. Zero-point motion and the entropy of vibrations are left out."]}, "run_times": {"this_property": ["Choice of a supercell: 3 s on 16 vCPUs (AMD EPYC).", "r²SCAN single point, 3 runs (11 atoms, 1,125 k-points): 18 to 25 s each on 4 vCPUs (AMD EPYC), summing to 64 s.", "r²SCAN single point, 12 runs (99 atoms): from 45 s (16 k-points, spin-polarised) to 17 min (5×5×5 k-mesh, spin-polarised) on 16 vCPUs (AMD EPYC), summing to 49 min.", "r²SCAN single point, 3 runs (99 atoms, 5×5×5 k-mesh, spin-polarised): 6.4 to 14 min each on 32 vCPUs (AMD EPYC), summing to 30 min.", "r²SCAN relaxation in a fixed cell, 24 runs (99 atoms, 16 k-points): from 36 s (5 steps) to 17 min (spin-polarised, 21 steps) on 16 vCPUs, summing to 81 min.", "r²SCAN single point (99 atoms, 16 k-points, spin-polarised): 5.4 min on 16 vCPUs (AMD EPYC).", "Together these used 52 vCPU-hours.", "Its runs, timed or not, include those on the perfect crystal, but not any shared ones behind its elements' energies and its competing phases."]}}